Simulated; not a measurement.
{"formula": "V2CoPt6", "space_group": "Fmmm", "property": "magnetic ground state among collinear orders", "method": {"name": "r²SCAN", "program": "dft", "known_error": "On metals of V to Ni other than oxides and halides in our tests, it told rightly whether a magnet has a net moment or is an antiferromagnet in 82 of 96, made strong magnets' net moments 14% too large on average, and gave moments to 13 of 22 that have no magnetic order. Its competing phases and elements may have used any of our builds. Put on one zero, their energies agreed within 0.13 meV per atom in nine of ten, but about one magnetic run in fifty ended in another state."}, "notes": ["The moments are spins alone, and a site's is that within a sphere whose radius is about 0.4 of its atom's shortest bond.", "A label such as Pt1 counts that element's sites, in the structure's order.", "The values with spin–orbit coupling rest on a further run, with no atom moved and the spins started along c. All the others leave it out.", "r²SCAN puts the magnetic metals Cr, Fe and Co too low in energy beside many of their compounds, so one that has been made can seem unstable, most of all where that element is among its competing phases.", "Plain r²SCAN's moments in the antiferromagnetic metals that we tested were about right where the measured ones are large, but 1 to 2 μB too high where those are about 2 μB or less. Plain r²SCAN also gives moments, small or large, to many metals that have no magnetic order."], "caution": "Some of these results are doubtful; see the notes after them.", "values": {"magnetic_order": "antiferromagnetic", "kind_of_order_is_decided_in_this_method": true, "net_moment_μB_per_formula_unit": 0.0, "site_moments_μB": {"V": [1.22, -1.22], "Co": [1.98, -1.98], "Pt1": [0.07, -0.07]}, "with_spin_orbit": {"sizes_of_spin_moments_μB": {"V": 1.16, "Co": 1.96}}, "without_it_on_the_same_k_points": {"sizes_of_spin_moments_μB": {"V": 1.2, "Co": 1.98}}, "list_of_orders": [{"order": "the ground state's order (spins opposed in all of the Co–V pairs at 2.71 Å, none of the V–V pairs at 2.78 Å, none of the Co–V pairs at 6.07 Å and all at 6.10 Å)", "energy_meV_per_magnetic_atom": -34}, {"order": "spins opposed in none of the Co–V pairs at 2.71 Å, none of the V–V pairs at 2.78 Å, all of the Co–V pairs at 6.07 Å and none at 6.10 Å", "energy_meV_per_magnetic_atom": -31}, {"order": "Co opposed to V (spins opposed in all of the Co–V pairs at 2.71 Å, none of the V–V pairs at 2.78 Å, all of the Co–V pairs at 6.07 Å and all at 6.10 Å)", "energy_meV_per_magnetic_atom": -30}, {"order": "parallel spins (1.0 μB on V)", "energy_meV_per_magnetic_atom": 0}]}, "structure": {"cell": {"a": 3.866, "b": 11.538, "c": 11.613}, "sites": [["V", "8i", 0, 0, 0.3388], ["Co", "4a", 0, 0, 0], ["Pt", "8h", 0, 0.3416, 0], ["Pt", "16m", 0, 0.1547, 0.1674]], "relaxed_in": "r²SCAN", "starting_structure": "a calculated one from the Alexandria database"}, "ground_state": {"method": "r²SCAN", "program": "dft", "energy_above_hull_meV_per_atom": 4}, "notes_on_the_results": {"notes": ["By their coarse meshes of k-points, the list's energies can be several meV off.", "Spins are opposed in all of the Co–V pairs at 2.69 Å and in none of the V–V pairs at 2.83 Å.", "This is the lowest state found from 12 collinear starts. The list's distances and energies, per V or Co atom, are from rougher runs with fewer k-points, on the structure relaxed from parallel spins. With the two compared states relaxed and with the full k-points, this state lies 35 meV per V or Co atom below parallel spins. The list leaves out further states, from −15.8 up."]}}